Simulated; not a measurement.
{"step": "SiH2SiH2* → 2 SiH2*", "face": "CoSi₂(111)", "about": "Part of a network of reactions for the thermal atomic layer deposition of CoSi2 on itself. The slab was cut from the crystal at rev-vdW-DF2's lattice (a = 5.349 Å), and is 10.7 Å thick, with its lowest 50% of atoms held and Si outermost. In rev-vdW-DF2 it had the lowest surface energy of 18 endings of 9 low-index faces that aren't polar, each in its smallest cell, at chemical potentials midway between those of the film's equilibria with its two neighbouring solids. In rev-vdW-DF2's tests of this slab with Cl, CO and an adatom, a finer k-mesh than the energies' moved an energy of adsorption by up to 0.02 eV (1.6%), a wider cell (where the site was the same) by 0.01 eV (1.2%), and more held layers by 0.09 eV (7.5%), where the percentages are of those energies' mean size.", "method": "Plane-wave PAW DFT in our DFT code. rev-vdW-DF2 made the structures and vibrations, from starts that learned potentials proposed, and r²SCAN+rVV10, optB88-vdW and RPBE are single points on those structures. optB88-vdW is close kin to rev-vdW-DF2, so their agreement shows little, and RPBE has no dispersion, so it binds large fragments too weakly. A star marks what is adsorbed. Each fragment is alone in its cell on a clean face, where a film that grows is crowded and rough. Energies are electronic, with no zero-point energy unless they say so. The slab is Co36Si72, with its lowest 54 atoms held, in a cell of 1.12 nm² by 27.5 Å, with a dipole correction. Its k-mesh is 2×2 shifted for structures and 3×3 shifted for energies, which are extrapolated from a Gaussian smearing of 0.2 eV. Each energy had a search for lower electronic states. rev-vdW-DF2's also tested for a magnet, and the other methods have spin only where it found one. Wavenumbers are with the slab held still, so by the reduced mass the stretch of a bond to one of its atoms is too low, by up to about half where that atom is much the lighter. Reactants and products are each at their lowest found, and apart, from runs that aren't among those timed here. Atoms count as bonded within 1.22 times the sum of their covalent radii plus 0.1 Å, and hollows of different stacking aren't told apart.", "search": "The learned potential PET-MAD began 18 scans and 40 guesses with the bonds half made, and refined the lowest, which it also tried at 24 other places. Another learned potential climbed from 32 copies of the lowest tops. DFT tried 3 of the lowest paths, and a lower one may exist. Moves between sites and conformers are taken to be faster than the step. One calculator jumped between all these structures, which is the likely cause of any warning on its trajectory's energy.", "known_errors": ["Against 15 barriers of small molecules on Ru, Rh, Ir and NiAl, derived from measurements (three are those of functionals that match molecular beams, one of them RPBE), the mean absolute error was 0.41 eV (46% of the mean size) in rev-vdW-DF2, 0.50 (55%) in r²SCAN+rVV10, 0.35 (39%) in optB88-vdW and 0.16 (18%) in RPBE. On average rev-vdW-DF2 put the 7 from the gas 0.56 eV (77%) too low, the 5 splittings on the surface 0.29 eV (31%) too low and the 3 recombinations 0.28 eV (22%) too high. In rev-vdW-DF2, 29 differences between them of over 0.2 eV (0.87 on average) were 58% off, and 86% had the right sign. So rev-vdW-DF2 missed our pass mark (0.2 eV and 25%, with differences under 50% off and 85% right in sign). RPBE met it. Trends between faces are barely tested. No measured case had a halogen, a precursor or a large ligand, or was on Mo or a silicide.", "A random 162 steps were searched again on PET-MAD alone, about three times as hard and from another seed. In rev-vdW-DF2 its top was over 0.1 eV lower (about 14% of a typical barrier) in 24, and that much higher in 11. Only 10 of the lower ones were converged saddles that lead to the products, and those were at most 0.5 eV lower.", "As a test of the program alone, VASP made r²SCAN+rVV10 single points on the same structures for 1099 steps of smaller fragments without spin. Its barriers differed from our DFT code's by a mean 0.004 eV (0.6% of their mean size), and by at most 0.03."], "outcome": "In DFT a rough band between a minimum of the reactants and one of the products showed no saddle above both, so the top is the highest minimum on it.", "top_above_the_reactants_eV": {"r²SCAN+rVV10": 0.01, "optB88-vdW": 0.01, "RPBE": 0.03}, "rates": {"about": "By transition-state theory, at kT/h over the highest in free energy of the top and the two sides, with no tunnelling, diffusion or count of equivalent paths. Where two fragments meet, a constant is per site, and is to be multiplied by both coverages. The adsorbate's atoms vibrate harmonically on a rigid slab, with imaginary modes and those under 50 cm⁻¹ raised to that, which understates the entropy of what is loosely bound.", "°C": [200, 300, 400], "forward": {"rev-vdW-DF2_zero_point_change_to_the_top_eV": -0.01, "rev-vdW-DF2_prefactor_over_the_top_at_300_°C_per_s": "1.6e+13", "log10_rate_constant_per_s": {"rev-vdW-DF2": [13.0, 13.1, 13.1], "r²SCAN+rVV10": [13.0, 13.1, 13.1], "optB88-vdW": [13.0, 13.1, 13.1], "RPBE": [12.9, 13.0, 13.1], "range": [0.1, 0.1, 0.0], "range_without_RPBE": [0.0, 0.0, 0.0]}}}, "in_rev-vdW-DF2": {"apart": {"SiH2SiH2*": "Si to 1 Co and 2 Si (×2)", "SiH2*": "Si to 1 Co and 2 Si"}, "along_the_path": {"before": {"eV_against_the_top_on_the_structures_mesh": -0.03, "parting_Si1–Si4_Å": 3.02, "bonded": "Si to 1 Co and 1 Si (×2)"}, "top": {"eV_against_the_top_on_the_structures_mesh": 0.0, "parting_Si1–Si4_Å": 3.75, "bonded": "Si to 1 Co and 2 Si (×2)"}, "after": {"eV_against_the_top_on_the_structures_mesh": 0.0, "parting_Si1–Si4_Å": 3.75, "bonded": "Si to 1 Co and 2 Si (×2)"}}, "at_the_top": {"bonds_to_the_slab_Å": {"Si1–Co(s)": [2.28], "Si1–Si(s)": [2.4, 2.69], "Si4–Co(s)": [2.27], "Si4–Si(s)": [2.45, 2.57]}, "own_bonds_Å": {"Si1–H2": 1.5, "Si1–H3": 1.5, "Si4–H5": 1.5, "Si4–H6": 1.5}, "bader_charge_e": 0.27, "bader_charges_e": {"Si1": 1.39, "H2": -0.64, "H3": -0.63, "Si4": 1.41, "H5": -0.62, "H6": -0.64}, "work_function_eV": {"clean": 5.15, "with_it": 4.84}, "d_band_centre_of_the_bonded_atoms_when_clean_eV": -1.26, "largest_move_of_a_slab_atom_Å": 0.12, "wavenumbers_cm-1": "69 90 126 158 313 318 436 462 483 487 496 504 904 911 2108 2111 2125 2128", "structure_Å": "Si1 0.00 0.00 1.62; H2 -0.81 -0.63 2.71; H3 0.97 0.96 2.23; Si4 1.91 -3.23 1.60; H5 3.02 -2.41 2.18; H6 1.09 -3.79 2.71; Co(s) -0.60 -0.14 -0.58; Si(s) 1.35 -1.24 0.07; Si(s) -0.60 2.07 0.01; Co(s) 1.30 -3.41 -0.59; Si(s) 3.25 -4.58 0.05"}}, "doubts": ["Some of these results are doubtful; see the notes after them."], "notes_on_the_results": {"doubts": ["SiH2SiH2* is 0.56 eV higher in rev-vdW-DF2 in the lowest pose found with no bond past the usual limit."]}, "run_times": ["a search for a fragment's poses with the learned potential PET-MAD (114 atoms): 288 s on 16 vCPUs (AMD EPYC).", "a search for a step's saddles with the learned potential PET-MAD (114 atoms): 943 s on 16 vCPUs (AMD EPYC).", "rev-vdW-DF2 search for a saddle and its ends in our DFT code, with the learned potential PET-MAD choosing the steps, 2 runs (114 atoms): 478 to 972 s each on 16 vCPUs (AMD EPYC).", "rev-vdW-DF2 relaxation of a slab in our DFT code (108 atoms): 32 s on 16 vCPUs (AMD EPYC).", "rev-vdW-DF2 single point on a slab in our DFT code, with a search for lower electronic states, 3 runs (108 to 114 atoms): 19 to 407 s each on 16 vCPUs (AMD EPYC).", "r²SCAN+rVV10 single point on a slab in our DFT code, with a search for lower electronic states, 2 runs (108 to 114 atoms): 115 to 227 s each on 16 vCPUs (AMD EPYC).", "optB88-vdW single point on a slab in our DFT code, with a search for lower electronic states, 2 runs (108 to 114 atoms): 45 to 69 s each on 16 vCPUs (AMD EPYC).", "RPBE single point on a slab in our DFT code, with a search for lower electronic states, 2 runs (108 to 114 atoms): 34 to 58 s each on 16 vCPUs (AMD EPYC).", "searches for saddles and their ends with a learned potential, and not DFT (114 atoms): 25 s on one shared H100.", "rev-vdW-DF2 force constants of an adsorbate by finite differences in our DFT code (114 atoms): 592 s on 16 vCPUs (AMD EPYC)."]}